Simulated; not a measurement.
{"formula": "Mn3O4", "space_group": "I4_1/amd", "property": "the band gap in LAK, TASK, mTASK or HLE17, semilocal stand-ins for a hybrid", "method": {"name": "a meta-GGA made for gaps, starting from the crystal as relaxed in r²SCAN+U (U = 1.7 eV on Mn)", "program": "VASP 6.6.1", "settings": {"functional": "LAK"}, "run_in": "LAK", "in_general": "Each meta-GGA is self-consistent on the ground state's structure and magnetic order, without spin–orbit coupling. In our tests against measured gaps, mean errors for s–p semiconductors and wide-gap insulators were: TASK +0.1 and −0.5 eV, mTASK +0.4 and +0.5, LAK −0.2 and −2.4, HLE17 −0.3 and −1.7, and r²SCAN −0.6 and −2.5. All were low for oxides with empty d shells, and TASK averaged −0.7 in oxides and fluorides. VASP gives the levels, and our own scripts find the band edges. Any check in GPAW calls Libxc through a wrapper of our own for LAK and HLE17, and makes some of its PAW files afresh."}, "values": {"band_gap_in_LAK_in_eV": 1.3, "excess_of_the_least_direct_gap_over_the_band_gap_in_LAK_in_eV": 0.01}, "structure": {"origin_choice": 2, "cell": {"a": 5.78, "c": 9.48}, "sites": [["Mn", "4a", 0, 0.75, 0.125], ["Mn", "8d", 0, 0, 0.5], ["O", "16h", 0, 0.0277, 0.258]], "relaxed_in": "r²SCAN+U (U = 1.7 eV on Mn)", "starting_structure": "a measured one from the Crystallography Open Database"}, "notes_on_the_results": {"notes": ["Band gap in LAK, by VASP, on the structure and in the magnetic order that r²SCAN+U gave: 1.30 eV, indirect, from a point near k = (0.38, 0.38, 0.57) to a point near k = (0.5, 0.5, 0.36). At their nearest, the two edges' k-points lie 0.19 Å⁻¹ apart. The least direct gap is 1.31 eV, at a point near k = (0.5, 0.5, 0.38). It has no U, but was started by a run in r²SCAN with one, in the ground state's filling of the d orbitals, and kept that filling. Here k is in the reciprocal axes of the conventional cell.", "Band gap in r²SCAN+U itself, by our DFT code in the ground state: 1.44 eV, indirect, from a point near k = (0.38, 0.34, 0.49) to a point near k = (0.5, 0.5, 0.36).", "Moments within atomic spheres in LAK: Mn 3.30 to 3.99 μB (r²SCAN+U has 3.35 to 4.03)."]}, "run_times": {"this_calculation": ["VASP, LAK ground state and band-edge search, including its r²SCAN+U start (14 atoms, 4×4×4 k-mesh, spin-polarised): 34 min on 16 vCPUs (AMD EPYC)."]}}